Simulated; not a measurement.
{"formula": "RbBa2SbO5", "space_group": "Immm", "property": "spin–orbit splittings at the band edges", "method": {"name": "r²SCAN with spin–orbit coupling", "program": "dft", "known_error": "In our tests on 11 semiconductors with no atom heavier than tellurium, r²SCAN's split-off energies were typically 5% under the measured ones (in Carrier and Wei, arXiv:cond-mat/0403409), while its gaps are usually too narrow, and its spin splittings have had only one test against measurement (Sakano et al., arXiv:1205.3005)."}, "notes": ["The bands, and so the gap, were made self-consistent with spin–orbit coupling, with no atom moved.", "The crystal has an inversion, which with time reversal keeps every level twofold, so no band's spins are split.", "Coordinates of k are in the reciprocal axes of the conventional cell.", "The remaining notes are on the crystal's structure and ground state.", "The gap in r²SCAN is typically 20 to 30% too narrow, by our tests."], "values": {"r²SCAN_gap_without_the_coupling_eV": 3.26, "r²SCAN_gap_with_the_coupling_eV": 3.26, "valence_top_at": "zone-boundary point k = (0.5, 0, 0.5)", "conduction_bottom_at": "Γ", "valence_spin_splitting_meV": 0, "valence_spin_splitting_coefficient_α_eV_Å": 0, "conduction_spin_splitting_meV": 0, "conduction_spin_splitting_coefficient_α_eV_Å": 0}, "structure": {"cell": {"a": 4.12, "b": 6.511, "c": 11.958}, "sites": [["Rb", "2a", 0, 0, 0], ["Ba", "4j", 0.5, 0, 0.2733], ["Sb", "2c", 0.5, 0.5, 0], ["O", "2d", 0.5, 0, 0.5], ["O", "8l", 0, 0.2098, 0.3778]], "relaxed_in": "r²SCAN", "starting_structure": "a guess, made by putting other elements into another crystal's structure, and relaxing or resizing it with learned potentials"}, "ground_state": {"method": "r²SCAN", "program": "dft", "energy_above_hull_meV_per_atom": 0, "magnetic_order": "none"}, "notes_on_the_results": {"notes": ["Without the coupling, neither edge is a threefold level that lies clear of the other bands, so no split-off energy is given."]}, "run_times": {"this_property": ["r²SCAN+SOC single point with band energies (9 atoms, 72 k-points, with a search for the band edges over many further k-points): 18 s on 16 vCPUs (Intel Xeon)."]}}